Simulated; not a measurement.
{"step": "Rh(EtCp)(chd)* + O* → Rh(chd)* + cyclo[C(CH2CH3)(O)CHCHCHCH]*", "abbreviations": {"EtCp": "ethylcyclopentadienyl, C7H9", "chd": "1,3-cyclohexadiene, C6H8"}, "face": "Rh(111)", "about": "Part of a network of reactions for the thermal atomic layer deposition of Rh on itself. The slab was cut from the crystal at rev-vdW-DF2's lattice (a = 3.811 Å), and is 6.6 Å thick, with its lowest 50% of atoms held. In rev-vdW-DF2's tests of this slab with Cl, CO and an adatom, a finer k-mesh than the energies' moved an energy of adsorption by up to 0.01 eV (0.6%), a wider cell (where the site was the same) by 0.04 eV (2.1%), and more held layers by 0.06 eV (3.0%), where the percentages are of those energies' mean size. The clean slab has no moment in rev-vdW-DF2, but r²SCAN+rVV10 has a magnetic state that is 3 meV an atom lower, which isn't used.", "method": "Plane-wave PAW DFT in our DFT code. rev-vdW-DF2 made the structures and vibrations, from starts that learned potentials proposed, and r²SCAN+rVV10, optB88-vdW and RPBE are single points on those structures. optB88-vdW is close kin to rev-vdW-DF2, so their agreement shows little, and RPBE has no dispersion, so it binds large fragments too weakly. A star marks what is adsorbed. Each fragment is alone in its cell on a clean face, where a film that grows is crowded and rough. Energies are electronic, with no zero-point energy unless they say so. The slab is Rh100, with its lowest 50 atoms held, in a cell of 1.57 nm² by 27.5 Å, with a dipole correction. Its k-mesh is 2×2 shifted for structures and 3×3 for energies, which are extrapolated from a Gaussian smearing of 0.2 eV. Each energy had a search for lower electronic states. rev-vdW-DF2's also tested for a magnet, and the other methods have spin only where it found one. Wavenumbers are with the slab held still, so by the reduced mass the stretch of a bond to one of its atoms is too low, by up to about half where that atom is much the lighter. Reactants and products are each at their lowest found, and apart, from runs that aren't among those timed here. For a metal complex that any cycle doses, a whole silane, H2, O2, O3 and N2O, that is only among the forms in which it lands from the gas. Atoms count as bonded within 1.22 times the sum of their covalent radii plus 0.1 Å, and hollows of different stacking aren't told apart.", "search": "The learned potential PET-MAD began 64 scans, and refined the lowest. Another learned potential climbed from 32 copies of the lowest tops. DFT tried 3 of the lowest paths, and a lower one may exist. Moves between sites and conformers are taken to be faster than the step. One calculator jumped between all these structures, which is the likely cause of any warning on its trajectory's energy.", "known_errors": ["Against 15 barriers of small molecules on Ru, Rh, Ir and NiAl, derived from measurements (three are those of functionals that match molecular beams, one of them RPBE), the mean absolute error was 0.41 eV (46% of the mean size) in rev-vdW-DF2, 0.50 (55%) in r²SCAN+rVV10, 0.35 (39%) in optB88-vdW and 0.16 (18%) in RPBE. On average rev-vdW-DF2 put the 7 from the gas 0.56 eV (77%) too low, the 5 splittings on the surface 0.29 eV (31%) too low and the 3 recombinations 0.28 eV (22%) too high. In rev-vdW-DF2, 29 differences between them of over 0.2 eV (0.87 on average) were 58% off, and 86% had the right sign. So rev-vdW-DF2 missed our pass mark (0.2 eV and 25%, with differences under 50% off and 85% right in sign). RPBE met it. Trends between faces are barely tested. No measured case had a halogen, a precursor or a large ligand, or was on Mo or a silicide.", "In all 26 whole reactions that were checked against tabulated enthalpies (of metal halides, carbonyls and RuO₄), all four methods put the way from the gaseous precursor to the film too far uphill, by a mean 1.6 to 1.9 eV a molecule (47% to 57% of the mean size). Their spread doesn't show this error, and how it's shared among the steps is unknown.", "A random 162 steps were searched again on PET-MAD alone, about three times as hard and from another seed. In rev-vdW-DF2 its top was over 0.1 eV lower (about 14% of a typical barrier) in 24, and that much higher in 11. Only 10 of the lower ones were converged saddles that lead to the products, and those were at most 0.5 eV lower.", "As a test of the program alone, VASP made r²SCAN+rVV10 single points on the same structures for 1099 steps of smaller fragments without spin. Its barriers differed from our DFT code's by a mean 0.004 eV (0.6% of their mean size), and by at most 0.03."], "outcome": "On the lowest proposed path DFT couldn't converge this step's saddle, so the barrier is only an estimate, which may be too high or too low. The top is no stationary point: DFT relaxed it with its reacting coordinates held where PET-MAD's path was highest, and with springs on any other bond within the adsorbate that was about to part. ", "reaction_energy_eV": {"rev-vdW-DF2": -1.04, "r²SCAN+rVV10": -1.04, "optB88-vdW": -1.05, "RPBE": -0.86, "range": "0.19 eV, 19% of their mean size (0.01 eV without RPBE)", "signs": "agree"}, "in_rev-vdW-DF2": {"apart": {"Rh(EtCp)(chd)*": "C to 1 Rh (×4)", "O*": "O to 3 Rh", "Rh(chd)*": "Rh to 3 Rh", "cyclo[C(CH2CH3)(O)CHCHCHCH]*": "O to 1 Rh; C to 1 Rh (×4)"}, "at_the_top": {"bonds_to_the_slab_Å": {"C9–Rh(s)": [2.2], "C10–Rh(s)": [2.25], "C12–Rh(s)": [2.27], "C14–Rh(s)": [2.21], "C16–Rh(s)": [2.17], "O32–Rh(s)": [1.95, 1.98, 2.05]}, "own_bonds_Å": {"C2–C6": 1.52, "C6–C9": 1.51, "C9–C10": 1.45, "Rh1–C12": 2.14, "C10–C12": 1.47, "Rh1–C14": 2.23, "C12–C14": 1.48, "C9–C16": 1.49, "C14–C16": 1.47, "Rh1–C18": 2.12, "Rh1–C20": 2.13, "C18–C20": 1.43, "Rh1–C22": 2.11, "C20–C22": 1.43, "C22–C24": 1.51, "C24–C27": 1.54, "Rh1–C30": 2.11, "C18–C30": 1.44, "C27–C30": 1.51}, "bader_charge_e": -0.62, "bader_charges_e": {"Rh1": 0.4, "C2": 0.02, "C6": 0.06, "C9": -0.06, "C10": -0.13, "C12": -0.21, "C14": -0.2, "C16": -0.08, "C18": -0.08, "C20": -0.08, "C22": -0.05, "C24": 0.05, "C27": 0.05, "C30": -0.05, "O32": -0.77}, "work_function_eV": {"clean": 5.42, "with_it": 3.94}, "d_band_centre_of_the_bonded_atoms_when_clean_eV": -1.77, "largest_move_of_a_slab_atom_Å": 0.27, "structure_Å": "Rh1 0.00 0.00 4.17; C2 -4.66 0.40 3.32; H3 -5.15 0.25 2.34; H4 -5.44 0.77 4.01; H5 -4.34 -0.60 3.68; C6 -3.51 1.39 3.22; H7 -3.09 1.55 4.23; H8 -3.89 2.37 2.90; C9 -2.35 0.98 2.34; C10 -1.89 -0.39 2.21; H11 -2.46 -1.25 2.55; C12 -0.42 -0.41 2.11; H13 0.18 -1.33 2.06; C14 0.04 0.99 2.18; H15 1.07 1.35 2.25; C16 -1.14 1.86 2.25; H17 -1.11 2.78 2.85; C18 0.36 -1.10 5.95; H19 -0.45 -1.42 6.61; C20 0.96 0.18 6.07; H21 0.63 0.90 6.82; C22 1.87 0.53 5.01; H23 2.17 1.58 4.93; C24 2.85 -0.48 4.45; H25 3.18 -0.14 3.45; H26 3.76 -0.49 5.08; C27 2.22 -1.88 4.35; H28 2.27 -2.25 3.31; H29 2.77 -2.62 4.95; C30 0.77 -1.86 4.80; H31 0.18 -2.75 4.55; O32 -2.83 3.65 1.28; Rh(s) -2.69 0.37 0.25; Rh(s) 0.06 0.40 0.05; Rh(s) -1.30 2.74 0.27; Rh(s) -2.67 5.15 0.06; Rh(s) -4.07 2.74 0.04"}}, "notes": ["Rh(EtCp)(chd)* is taken as it lands from the gas, with no full bond from its Rh to the slab. A form with one may be much lower, and may be the one in which it lands on another face.", "Whatever has over nine atoms other than H is in a wider cell than the rest. Each energy is taken against its own cell's clean slab."], "run_times": ["a search for a fragment's poses with the learned potential PET-MAD (131 atoms): 1,600 s on 16 vCPUs (AMD EPYC).", "a search for a step's saddles with the learned potential PET-MAD (132 atoms): 6,003 s on 16 vCPUs (AMD EPYC).", "rev-vdW-DF2 search for a saddle and its ends in our DFT code, with the learned potential PET-MAD choosing the steps (132 atoms): 10,500 s on 16 vCPUs (AMD EPYC).", "rev-vdW-DF2 relaxation of a slab in our DFT code (100 atoms): 59 s on 16 vCPUs (AMD EPYC).", "rev-vdW-DF2 single point on a slab in our DFT code, with a search for lower electronic states, 3 runs (100 to 132 atoms): 39 to 2,478 s each on 16 vCPUs (AMD EPYC, Intel Xeon).", "r²SCAN+rVV10 single point on a slab in our DFT code, with a search for lower electronic states, 2 runs (100 to 132 atoms): 298 to 717 s each on 16 vCPUs (AMD EPYC).", "optB88-vdW single point on a slab in our DFT code, with a search for lower electronic states, 2 runs (100 to 132 atoms): 86 to 167 s each on 16 vCPUs (AMD EPYC).", "RPBE single point on a slab in our DFT code, with a search for lower electronic states, 2 runs (100 to 132 atoms): 68 to 101 s each on 16 vCPUs (AMD EPYC).", "searches for saddles and their ends with a learned potential, and not DFT (132 atoms): 34 s on one shared H100.", "rev-vdW-DF2 force constants of an adsorbate by finite differences in our DFT code, 6 runs (132 atoms): 1,192 to 4,105 s each on 16 vCPUs (AMD EPYC, Intel Xeon)."]}